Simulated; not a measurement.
{"series": "A molecule breaks one of a surface atom's bonds (the etchant: HCl; the proton's relay: NH₃; the atom's end groups: F; the atom's bonds to the solid: 3; the kind of bond: one to the solid)", "what_changes": "the surface and its site", "about": "These values are gathered from the members' own records, and the series may have further members that aren't given here. A pair of members is compared in the methods that have both. The methods disagree on it if two put it in opposite orders, each by more than any stated margin, and it's otherwise too close to tell if one is within that margin. Signs are counted likewise. A percentage is null where the mean size is within the margin. Agreement between methods doesn't show that they're right.", "quantities": [{"quantity": "the barrier from the lowest earlier minimum on the surface to the saddle, in eV", "methods_and_checks": ["Plane-wave PAW DFT on slabs in VASP 6.6.1, with no zero-point terms. A learned potential proposed the structures, r²SCAN+rVV10 converged them, and any other method is a single point on those. Where 17 saddles from the same search were set against experiments, mostly for small molecules on silicon and metals, r²SCAN+rVV10's energy from the gas was off by 0.38 eV on average (70% of their mean size), and too low in 16. Against seven measured activation energies of eliminations from silanes, halodisilanes and germanes in the gas, r²SCAN+rVV10 with zero-point terms was off by 0.18 eV on average (8%), and missed our mark on the changes between like reactions (0.28 eV off, or about 100% of their mean size). On those molecules ωB97M-V (7%) and CCSD(T) (5%) met our marks. The highest step of one atom's removal didn't predict the measured activation energies of eight whole etches of Si and SiO₂, and missed our mark. Three of those, all by halogens or their atoms, had a stage for which no path to a stable product was found, and the other five were off by 0.8 eV on average (about 80%). These checks, and any counts of repeated searches, are from calculations in our DFT code, another code. The quickest 26 of 28 steps that were searched afresh in both codes had the same sort of outcome, though in one a search found only a part of the path. Their r²SCAN+rVV10 barriers and other energies differed by a mean 0.018 eV (under 2%), and by at most 0.05 eV but for two reaction energies (0.13 and 0.28 eV), whose searches probably found different products. The other 2 weren't compared. RPBE has no dispersion term, so can put a state that dispersion binds, as it does a large adsorbed molecule, far too high. The methods' agreement is therefore also counted without it. A value “on a cluster” is a hybrid's on the slab, corrected to the named method on a cluster that is cut from it, and so isn't independent of that hybrid's."], "members": [{"member": "amorphous SiO₂ with 4.1 OH per nm²; site 1; (*O)₃SiF; bond to *O (a back bond)", "note": "Its own record lists a doubt. Its path starts with one bond already parted, for which no saddle was located. In its adsorbed complex a proton is shared or has passed to a base. It counts from a form of the surface 0.25 eV below the prepared one.", "r²SCAN+rVV10": 1.54, "CCSD(T) on a cluster": 1.6, "HSE06-D3(BJ)": 1.53, "rev-vdW-DF2": 1.43, "RPBE": 1.45, "ωB97M-V on a cluster": 1.52}, {"member": "α-cristobalite SiO₂(101) with 4.9 single silanols per nm²; site 1; (*O)₃SiF; bond to *O (a back bond)", "note": "Only a later part of the step has a saddle. In its adsorbed complex a proton is shared or has passed to a base."}, {"member": "β-Si₃N₄(0001) with 6.0 NH₂ and 6.0 NH per nm²; site 1; (*N)₂(*NH)SiF; bond to *NH (a back bond)", "note": "Its own record lists a doubt. Its path starts with one bond already parted, for which no saddle was located. The bond may stay as a dative one, so this is an addition across it. In its adsorbed complex a proton is shared or has passed to a base.", "r²SCAN+rVV10": 2.91, "CCSD(T) on a cluster": 3.04, "HSE06-D3(BJ)": 2.97, "rev-vdW-DF2": 2.77, "RPBE": 3.17, "ωB97M-V on a cluster": 2.96}], "agreement": {"margin": 0.03, "all methods but CCSD(T) on a cluster and RPBE and ωB97M-V on a cluster": {"on_each_member's_sign": {"agree": 2, "disagree": 0}, "on_each_pair's_order": {"agree": 1, "disagree": 0}}, "all methods": {"on_each_member's_sign": {"agree": 2, "disagree": 0}, "on_each_pair's_order": {"agree": 1, "disagree": 0}}, "HSE06-D3(BJ) against r²SCAN+rVV10": {"on_each_member's_sign": {"agree": 2, "disagree": 0}, "on_each_pair's_order": {"agree": 1, "disagree": 0}, "mean_difference": 0.025, "mean_absolute_difference_as_percent_of_the_mean_size": 1.6, "mean_absolute_difference_in_changes_between_members_as_percent_of_their_mean_size": 5.1}, "rev-vdW-DF2 against r²SCAN+rVV10": {"on_each_member's_sign": {"agree": 2, "disagree": 0}, "on_each_pair's_order": {"agree": 1, "disagree": 0}, "mean_difference": -0.125, "mean_absolute_difference_as_percent_of_the_mean_size": 5.6, "mean_absolute_difference_in_changes_between_members_as_percent_of_their_mean_size": 2.2}, "CCSD(T) on a cluster against r²SCAN+rVV10": {"on_each_member's_sign": {"agree": 2, "disagree": 0}, "on_each_pair's_order": {"agree": 1, "disagree": 0}, "mean_difference": 0.095, "mean_absolute_difference_as_percent_of_the_mean_size": 4.3, "mean_absolute_difference_in_changes_between_members_as_percent_of_their_mean_size": 5.1}, "RPBE against r²SCAN+rVV10": {"on_each_member's_sign": {"agree": 2, "disagree": 0}, "on_each_pair's_order": {"agree": 1, "disagree": 0}, "mean_difference": 0.085, "mean_absolute_difference_as_percent_of_the_mean_size": 7.9, "mean_absolute_difference_in_changes_between_members_as_percent_of_their_mean_size": 25.5}, "ωB97M-V on a cluster against r²SCAN+rVV10": {"on_each_member's_sign": {"agree": 2, "disagree": 0}, "on_each_pair's_order": {"agree": 1, "disagree": 0}, "mean_difference": 0.015, "mean_absolute_difference_as_percent_of_the_mean_size": 1.6, "mean_absolute_difference_in_changes_between_members_as_percent_of_their_mean_size": 5.1}}}, {"quantity": "the largest rise on the whole way from the reactants to the products, any desorption included, in eV", "methods_and_checks": ["Plane-wave PAW DFT on slabs in VASP 6.6.1, with no zero-point terms. A learned potential proposed the structures, r²SCAN+rVV10 converged them, and any other method is a single point on those. Where 17 saddles from the same search were set against experiments, mostly for small molecules on silicon and metals, r²SCAN+rVV10's energy from the gas was off by 0.38 eV on average (70% of their mean size), and too low in 16. Against seven measured activation energies of eliminations from silanes, halodisilanes and germanes in the gas, r²SCAN+rVV10 with zero-point terms was off by 0.18 eV on average (8%), and missed our mark on the changes between like reactions (0.28 eV off, or about 100% of their mean size). On those molecules ωB97M-V (7%) and CCSD(T) (5%) met our marks. The highest step of one atom's removal didn't predict the measured activation energies of eight whole etches of Si and SiO₂, and missed our mark. Three of those, all by halogens or their atoms, had a stage for which no path to a stable product was found, and the other five were off by 0.8 eV on average (about 80%). These checks, and any counts of repeated searches, are from calculations in our DFT code, another code. The quickest 26 of 28 steps that were searched afresh in both codes had the same sort of outcome, though in one a search found only a part of the path. Their r²SCAN+rVV10 barriers and other energies differed by a mean 0.018 eV (under 2%), and by at most 0.05 eV but for two reaction energies (0.13 and 0.28 eV), whose searches probably found different products. The other 2 weren't compared. RPBE has no dispersion term, so can put a state that dispersion binds, as it does a large adsorbed molecule, far too high. The methods' agreement is therefore also counted without it. A value “on a cluster” is a hybrid's on the slab, corrected to the named method on a cluster that is cut from it, and so isn't independent of that hybrid's."], "members": [{"member": "amorphous SiO₂ with 4.1 OH per nm²; site 1; (*O)₃SiF; bond to *O (a back bond)", "note": "Its own record lists a doubt. Its path starts with one bond already parted, for which no saddle was located. In its adsorbed complex a proton is shared or has passed to a base. It counts from a form of the surface 0.25 eV below the prepared one.", "r²SCAN+rVV10": 1.54, "CCSD(T) on a cluster": 1.6, "HSE06-D3(BJ)": 1.53, "rev-vdW-DF2": 1.43, "RPBE": 1.45, "ωB97M-V on a cluster": 1.52}, {"member": "α-cristobalite SiO₂(101) with 4.9 single silanols per nm²; site 1; (*O)₃SiF; bond to *O (a back bond)", "note": "Only a later part of the step has a saddle. In its adsorbed complex a proton is shared or has passed to a base."}, {"member": "β-Si₃N₄(0001) with 6.0 NH₂ and 6.0 NH per nm²; site 1; (*N)₂(*NH)SiF; bond to *NH (a back bond)", "note": "Its own record lists a doubt. Its path starts with one bond already parted, for which no saddle was located. The bond may stay as a dative one, so this is an addition across it. In its adsorbed complex a proton is shared or has passed to a base.", "r²SCAN+rVV10": 2.91, "CCSD(T) on a cluster": 3.04, "HSE06-D3(BJ)": 2.97, "rev-vdW-DF2": 2.77, "RPBE": 3.17, "ωB97M-V on a cluster": 2.96}], "agreement": {"margin": 0.03, "all methods but CCSD(T) on a cluster and RPBE and ωB97M-V on a cluster": {"on_each_member's_sign": {"agree": 2, "disagree": 0}, "on_each_pair's_order": {"agree": 1, "disagree": 0}}, "all methods": {"on_each_member's_sign": {"agree": 2, "disagree": 0}, "on_each_pair's_order": {"agree": 1, "disagree": 0}}, "HSE06-D3(BJ) against r²SCAN+rVV10": {"on_each_member's_sign": {"agree": 2, "disagree": 0}, "on_each_pair's_order": {"agree": 1, "disagree": 0}, "mean_difference": 0.025, "mean_absolute_difference_as_percent_of_the_mean_size": 1.6, "mean_absolute_difference_in_changes_between_members_as_percent_of_their_mean_size": 5.1}, "rev-vdW-DF2 against r²SCAN+rVV10": {"on_each_member's_sign": {"agree": 2, "disagree": 0}, "on_each_pair's_order": {"agree": 1, "disagree": 0}, "mean_difference": -0.125, "mean_absolute_difference_as_percent_of_the_mean_size": 5.6, "mean_absolute_difference_in_changes_between_members_as_percent_of_their_mean_size": 2.2}, "CCSD(T) on a cluster against r²SCAN+rVV10": {"on_each_member's_sign": {"agree": 2, "disagree": 0}, "on_each_pair's_order": {"agree": 1, "disagree": 0}, "mean_difference": 0.095, "mean_absolute_difference_as_percent_of_the_mean_size": 4.3, "mean_absolute_difference_in_changes_between_members_as_percent_of_their_mean_size": 5.1}, "RPBE against r²SCAN+rVV10": {"on_each_member's_sign": {"agree": 2, "disagree": 0}, "on_each_pair's_order": {"agree": 1, "disagree": 0}, "mean_difference": 0.085, "mean_absolute_difference_as_percent_of_the_mean_size": 7.9, "mean_absolute_difference_in_changes_between_members_as_percent_of_their_mean_size": 25.5}, "ωB97M-V on a cluster against r²SCAN+rVV10": {"on_each_member's_sign": {"agree": 2, "disagree": 0}, "on_each_pair's_order": {"agree": 1, "disagree": 0}, "mean_difference": 0.015, "mean_absolute_difference_as_percent_of_the_mean_size": 1.6, "mean_absolute_difference_in_changes_between_members_as_percent_of_their_mean_size": 5.1}}}, {"quantity": "the saddle's energy from the gas, in eV", "methods_and_checks": ["Plane-wave PAW DFT on slabs in VASP 6.6.1, with no zero-point terms. A learned potential proposed the structures, r²SCAN+rVV10 converged them, and any other method is a single point on those. Where 17 saddles from the same search were set against experiments, mostly for small molecules on silicon and metals, r²SCAN+rVV10's energy from the gas was off by 0.38 eV on average (70% of their mean size), and too low in 16. Against seven measured activation energies of eliminations from silanes, halodisilanes and germanes in the gas, r²SCAN+rVV10 with zero-point terms was off by 0.18 eV on average (8%), and missed our mark on the changes between like reactions (0.28 eV off, or about 100% of their mean size). On those molecules ωB97M-V (7%) and CCSD(T) (5%) met our marks. The highest step of one atom's removal didn't predict the measured activation energies of eight whole etches of Si and SiO₂, and missed our mark. Three of those, all by halogens or their atoms, had a stage for which no path to a stable product was found, and the other five were off by 0.8 eV on average (about 80%). These checks, and any counts of repeated searches, are from calculations in our DFT code, another code. The quickest 26 of 28 steps that were searched afresh in both codes had the same sort of outcome, though in one a search found only a part of the path. Their r²SCAN+rVV10 barriers and other energies differed by a mean 0.018 eV (under 2%), and by at most 0.05 eV but for two reaction energies (0.13 and 0.28 eV), whose searches probably found different products. The other 2 weren't compared. RPBE has no dispersion term, so can put a state that dispersion binds, as it does a large adsorbed molecule, far too high. The methods' agreement is therefore also counted without it. A value “on a cluster” is a hybrid's on the slab, corrected to the named method on a cluster that is cut from it, and so isn't independent of that hybrid's."], "members": [{"member": "amorphous SiO₂ with 4.1 OH per nm²; site 1; (*O)₃SiF; bond to *O (a back bond)", "note": "Its own record lists a doubt. Its path starts with one bond already parted, for which no saddle was located. In its adsorbed complex a proton is shared or has passed to a base. It counts from a form of the surface 0.25 eV below the prepared one.", "r²SCAN+rVV10": -0.21, "CCSD(T) on a cluster": 0.14, "HSE06-D3(BJ)": -0.14, "rev-vdW-DF2": -0.27, "RPBE": 0.7, "ωB97M-V on a cluster": -0.03}, {"member": "α-cristobalite SiO₂(101) with 4.9 single silanols per nm²; site 1; (*O)₃SiF; bond to *O (a back bond)", "note": "Only a later part of the step has a saddle. In its adsorbed complex a proton is shared or has passed to a base."}, {"member": "β-Si₃N₄(0001) with 6.0 NH₂ and 6.0 NH per nm²; site 1; (*N)₂(*NH)SiF; bond to *NH (a back bond)", "note": "Its own record lists a doubt. Its path starts with one bond already parted, for which no saddle was located. The bond may stay as a dative one, so this is an addition across it. In its adsorbed complex a proton is shared or has passed to a base.", "r²SCAN+rVV10": 1.17, "CCSD(T) on a cluster": 1.52, "HSE06-D3(BJ)": 1.23, "rev-vdW-DF2": 1.17, "RPBE": 2.41, "ωB97M-V on a cluster": 1.37}], "agreement": {"margin": 0.03, "all methods but CCSD(T) on a cluster and RPBE and ωB97M-V on a cluster": {"on_each_member's_sign": {"agree": 2, "disagree": 0}, "on_each_pair's_order": {"agree": 1, "disagree": 0}}, "all methods": {"on_each_member's_sign": {"agree": 1, "disagree": 1}, "on_each_pair's_order": {"agree": 1, "disagree": 0}}, "HSE06-D3(BJ) against r²SCAN+rVV10": {"on_each_member's_sign": {"agree": 2, "disagree": 0}, "on_each_pair's_order": {"agree": 1, "disagree": 0}, "mean_difference": 0.065, "mean_absolute_difference_as_percent_of_the_mean_size": 9.4, "mean_absolute_difference_in_changes_between_members_as_percent_of_their_mean_size": 0.7}, "rev-vdW-DF2 against r²SCAN+rVV10": {"on_each_member's_sign": {"agree": 2, "disagree": 0}, "on_each_pair's_order": {"agree": 1, "disagree": 0}, "mean_difference": -0.03, "mean_absolute_difference_as_percent_of_the_mean_size": 4.3, "mean_absolute_difference_in_changes_between_members_as_percent_of_their_mean_size": 4.3}, "CCSD(T) on a cluster against r²SCAN+rVV10": {"on_each_member's_sign": {"agree": 1, "disagree": 1}, "on_each_pair's_order": {"agree": 1, "disagree": 0}, "mean_difference": 0.35, "mean_absolute_difference_as_percent_of_the_mean_size": 50.7, "mean_absolute_difference_in_changes_between_members_as_percent_of_their_mean_size": 0.0}, "RPBE against r²SCAN+rVV10": {"on_each_member's_sign": {"agree": 1, "disagree": 1}, "on_each_pair's_order": {"agree": 1, "disagree": 0}, "mean_difference": 1.08, "mean_absolute_difference_as_percent_of_the_mean_size": 155.8, "mean_absolute_difference_in_changes_between_members_as_percent_of_their_mean_size": 23.9}, "ωB97M-V on a cluster against r²SCAN+rVV10": {"on_each_member's_sign": {"agree": 1, "disagree": 0, "too_close_to_tell": 1}, "on_each_pair's_order": {"agree": 1, "disagree": 0}, "mean_difference": 0.19, "mean_absolute_difference_as_percent_of_the_mean_size": 27.5, "mean_absolute_difference_in_changes_between_members_as_percent_of_their_mean_size": 1.4}}}, {"quantity": "the adsorption energy, in eV", "methods_and_checks": ["Plane-wave PAW DFT on slabs in VASP 6.6.1, with no zero-point terms. A learned potential proposed the structures, r²SCAN+rVV10 converged them, and any other method is a single point on those. Where 17 saddles from the same search were set against experiments, mostly for small molecules on silicon and metals, r²SCAN+rVV10's energy from the gas was off by 0.38 eV on average (70% of their mean size), and too low in 16. Against seven measured activation energies of eliminations from silanes, halodisilanes and germanes in the gas, r²SCAN+rVV10 with zero-point terms was off by 0.18 eV on average (8%), and missed our mark on the changes between like reactions (0.28 eV off, or about 100% of their mean size). On those molecules ωB97M-V (7%) and CCSD(T) (5%) met our marks. The highest step of one atom's removal didn't predict the measured activation energies of eight whole etches of Si and SiO₂, and missed our mark. Three of those, all by halogens or their atoms, had a stage for which no path to a stable product was found, and the other five were off by 0.8 eV on average (about 80%). These checks, and any counts of repeated searches, are from calculations in our DFT code, another code. The quickest 26 of 28 steps that were searched afresh in both codes had the same sort of outcome, though in one a search found only a part of the path. Their r²SCAN+rVV10 barriers and other energies differed by a mean 0.018 eV (under 2%), and by at most 0.05 eV but for two reaction energies (0.13 and 0.28 eV), whose searches probably found different products. The other 2 weren't compared. RPBE has no dispersion term, so can put a state that dispersion binds, as it does a large adsorbed molecule, far too high. The methods' agreement is therefore also counted without it. A value “on a cluster” is a hybrid's on the slab, corrected to the named method on a cluster that is cut from it, and so isn't independent of that hybrid's."], "members": [{"member": "amorphous SiO₂ with 4.1 OH per nm²; site 1; (*O)₃SiF; bond to *O (a back bond)", "note": "Its own record lists a doubt. Its path starts with one bond already parted, for which no saddle was located. In its adsorbed complex a proton is shared or has passed to a base. It counts from a form of the surface 0.25 eV below the prepared one.", "r²SCAN+rVV10": -1.74, "CCSD(T) on a cluster": -1.46, "HSE06-D3(BJ)": -1.67, "rev-vdW-DF2": -1.7, "RPBE": -0.76, "ωB97M-V on a cluster": -1.55}, {"member": "α-cristobalite SiO₂(101) with 4.9 single silanols per nm²; site 1; (*O)₃SiF; bond to *O (a back bond)", "note": "Its own record lists a doubt. Its path starts with one bond already parted, for which no saddle was located. In its adsorbed complex a proton is shared or has passed to a base.", "r²SCAN+rVV10": -1.99, "CCSD(T) on a cluster": -1.82, "HSE06-D3(BJ)": -1.98, "rev-vdW-DF2": -1.88, "RPBE": -1.09, "ωB97M-V on a cluster": -1.93}, {"member": "β-Si₃N₄(0001) with 6.0 NH₂ and 6.0 NH per nm²; site 1; (*N)₂(*NH)SiF; bond to *NH (a back bond)", "note": "Its own record lists a doubt. Its path starts with one bond already parted, for which no saddle was located. The bond may stay as a dative one, so this is an addition across it. In its adsorbed complex a proton is shared or has passed to a base.", "r²SCAN+rVV10": -1.74, "CCSD(T) on a cluster": -1.52, "HSE06-D3(BJ)": -1.75, "rev-vdW-DF2": -1.6, "RPBE": -0.77, "ωB97M-V on a cluster": -1.6}], "agreement": {"margin": 0.03, "all methods but CCSD(T) on a cluster and RPBE and ωB97M-V on a cluster": {"on_each_member's_sign": {"agree": 3, "disagree": 0}, "on_each_pair's_order": {"agree": 2, "disagree": 1}}, "all methods": {"on_each_member's_sign": {"agree": 3, "disagree": 0}, "on_each_pair's_order": {"agree": 2, "disagree": 1}}, "HSE06-D3(BJ) against r²SCAN+rVV10": {"on_each_member's_sign": {"agree": 3, "disagree": 0}, "on_each_pair's_order": {"agree": 2, "disagree": 0, "too_close_to_tell": 1}, "mean_difference": 0.0233, "mean_absolute_difference_as_percent_of_the_mean_size": 1.6, "mean_absolute_difference_in_changes_between_members_as_percent_of_their_mean_size": 32.0}, "rev-vdW-DF2 against r²SCAN+rVV10": {"on_each_member's_sign": {"agree": 3, "disagree": 0}, "on_each_pair's_order": {"agree": 2, "disagree": 0, "too_close_to_tell": 1}, "mean_difference": 0.0967, "mean_absolute_difference_as_percent_of_the_mean_size": 5.3, "mean_absolute_difference_in_changes_between_members_as_percent_of_their_mean_size": 40.0}, "CCSD(T) on a cluster against r²SCAN+rVV10": {"on_each_member's_sign": {"agree": 3, "disagree": 0}, "on_each_pair's_order": {"agree": 2, "disagree": 0, "too_close_to_tell": 1}, "mean_difference": 0.223, "mean_absolute_difference_as_percent_of_the_mean_size": 12.2, "mean_absolute_difference_in_changes_between_members_as_percent_of_their_mean_size": 44.0}, "RPBE against r²SCAN+rVV10": {"on_each_member's_sign": {"agree": 3, "disagree": 0}, "on_each_pair's_order": {"agree": 2, "disagree": 0, "too_close_to_tell": 1}, "mean_difference": 0.95, "mean_absolute_difference_as_percent_of_the_mean_size": 52.1, "mean_absolute_difference_in_changes_between_members_as_percent_of_their_mean_size": 32.0}, "ωB97M-V on a cluster against r²SCAN+rVV10": {"on_each_member's_sign": {"agree": 3, "disagree": 0}, "on_each_pair's_order": {"agree": 2, "disagree": 0, "too_close_to_tell": 1}, "mean_difference": 0.13, "mean_absolute_difference_as_percent_of_the_mean_size": 7.1, "mean_absolute_difference_in_changes_between_members_as_percent_of_their_mean_size": 52.0}}}, {"quantity": "the reaction energy, in eV", "methods_and_checks": ["Plane-wave PAW DFT on slabs in VASP 6.6.1, with no zero-point terms. A learned potential proposed the structures, r²SCAN+rVV10 converged them, and any other method is a single point on those. Where 17 saddles from the same search were set against experiments, mostly for small molecules on silicon and metals, r²SCAN+rVV10's energy from the gas was off by 0.38 eV on average (70% of their mean size), and too low in 16. Against seven measured activation energies of eliminations from silanes, halodisilanes and germanes in the gas, r²SCAN+rVV10 with zero-point terms was off by 0.18 eV on average (8%), and missed our mark on the changes between like reactions (0.28 eV off, or about 100% of their mean size). On those molecules ωB97M-V (7%) and CCSD(T) (5%) met our marks. The highest step of one atom's removal didn't predict the measured activation energies of eight whole etches of Si and SiO₂, and missed our mark. Three of those, all by halogens or their atoms, had a stage for which no path to a stable product was found, and the other five were off by 0.8 eV on average (about 80%). These checks, and any counts of repeated searches, are from calculations in our DFT code, another code. The quickest 26 of 28 steps that were searched afresh in both codes had the same sort of outcome, though in one a search found only a part of the path. Their r²SCAN+rVV10 barriers and other energies differed by a mean 0.018 eV (under 2%), and by at most 0.05 eV but for two reaction energies (0.13 and 0.28 eV), whose searches probably found different products. The other 2 weren't compared. RPBE has no dispersion term, so can put a state that dispersion binds, as it does a large adsorbed molecule, far too high. The methods' agreement is therefore also counted without it. A value “on a cluster” is a hybrid's on the slab, corrected to the named method on a cluster that is cut from it, and so isn't independent of that hybrid's."], "members": [{"member": "amorphous SiO₂ with 4.1 OH per nm²; site 1; (*O)₃SiF; bond to *O (a back bond)", "note": "Its own record lists a doubt. In its adsorbed complex a proton is shared or has passed to a base. It counts from a form of the surface 0.25 eV below the prepared one. It's to the lowest product found. The path's own is -0.70 eV in r²SCAN+rVV10. ", "r²SCAN+rVV10": -0.83, "HSE06-D3(BJ)": -0.85, "rev-vdW-DF2": -0.83, "RPBE": -0.83}, {"member": "α-cristobalite SiO₂(101) with 4.9 single silanols per nm²; site 1; (*O)₃SiF; bond to *O (a back bond)", "note": "Its own record lists a doubt. In its adsorbed complex a proton is shared or has passed to a base. It's to the lowest product found, which is at another bond or site than the path. The path's own is +0.67 eV in r²SCAN+rVV10.", "r²SCAN+rVV10": 0.08, "HSE06-D3(BJ)": 0.12, "rev-vdW-DF2": 0.11, "RPBE": 0.49}, {"member": "β-Si₃N₄(0001) with 6.0 NH₂ and 6.0 NH per nm²; site 1; (*N)₂(*NH)SiF; bond to *NH (a back bond)", "note": "Its own record lists a doubt. The bond may stay as a dative one, so this is an addition across it. In its adsorbed complex a proton is shared or has passed to a base.", "r²SCAN+rVV10": 0.75, "CCSD(T) on a cluster": 0.9, "HSE06-D3(BJ)": 0.77, "rev-vdW-DF2": 0.72, "RPBE": 1.46, "ωB97M-V on a cluster": 0.79}], "agreement": {"margin": 0.03, "all methods but RPBE and CCSD(T) on a cluster and ωB97M-V on a cluster": {"on_each_member's_sign": {"agree": 3, "disagree": 0}, "on_each_pair's_order": {"agree": 3, "disagree": 0}}, "all methods": {"on_each_member's_sign": {"agree": 3, "disagree": 0}, "on_each_pair's_order": {"agree": 3, "disagree": 0}}, "HSE06-D3(BJ) against r²SCAN+rVV10": {"on_each_member's_sign": {"agree": 3, "disagree": 0}, "on_each_pair's_order": {"agree": 3, "disagree": 0}, "mean_difference": 0.0133, "mean_absolute_difference_as_percent_of_the_mean_size": 4.8, "mean_absolute_difference_in_changes_between_members_as_percent_of_their_mean_size": 3.8}, "rev-vdW-DF2 against r²SCAN+rVV10": {"on_each_member's_sign": {"agree": 3, "disagree": 0}, "on_each_pair's_order": {"agree": 3, "disagree": 0}, "mean_difference": 0.0, "mean_absolute_difference_as_percent_of_the_mean_size": 3.6, "mean_absolute_difference_in_changes_between_members_as_percent_of_their_mean_size": 3.8}, "RPBE against r²SCAN+rVV10": {"on_each_member's_sign": {"agree": 3, "disagree": 0}, "on_each_pair's_order": {"agree": 3, "disagree": 0}, "mean_difference": 0.373, "mean_absolute_difference_as_percent_of_the_mean_size": 67.5, "mean_absolute_difference_in_changes_between_members_as_percent_of_their_mean_size": 44.9}}}]}